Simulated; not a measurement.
{"formula": "Ca3Ag8", "space_group": "Im-3m", "property": "relaxed structure and formation energy", "method": {"name": "r²SCAN", "program": "dft", "known_error": "On alloys and other crystals with few anions or none in our tests, it missed measured formation enthalpies by 0.05 eV per atom and volumes by 1.5% on average. Its competing phases and elements may have used one too. Put on one zero, their energies agreed within 0.13 meV per atom in nine of ten, but about one magnetic run in fifty ended in another state."}, "notes": ["A learned potential took the relaxation's first steps, and DFT finished it. No distortion of lower symmetry was looked for, except any that an order of spins or orbitals brings, so the crystal may be unstable against one.", "The hull is built from a list of measured and predicted phases of these elements, in the same method. Most of those were relaxed by a learned potential and then loosely by DFT, which in a few left the potential's cell as it was.", "In our tests the cohesive energies of 22 transition metals missed by 0.4 eV per atom on average, and a compound carries its elements' errors in proportion.", "The states at the Fermi level are averaged over about 0.1 eV.", "A label such as Ag1 counts that element's sites, in the structure's order.", "The formation energy is relative to fcc Ca and fcc Ag.", "Our list of phases has no other structure of this formula, so none was compared."], "structure": {"cell": {"a": 9.919}, "sites": [["Ca", "12e", 0.2825, 0, 0], ["Ag", "8c", 0.25, 0.25, 0.25], ["Ag", "24h", 0, 0.3393, 0.3393]], "relaxed_in": "r²SCAN", "before_relaxation": {"source": "a calculated one from the Materials Project", "space_group": "Im-3m", "cell": {"a": 9.93}, "sites": [["Ca", "12e", 0.2828, 0, 0], ["Ag", "8c", 0.25, 0.25, 0.25], ["Ag", "24h", 0, 0.3392, 0.3392]]}}, "values": {"formation_energy_eV_per_atom": -0.208, "energy_above_hull_meV_per_atom": 38, "cohesive_energy_eV_per_atom": 2.86, "band_gap_eV": 0.0, "states_at_fermi_level_per_eV_per_atom": 0.41, "unenhanced_sommerfeld_coefficient_mJ_per_K2_per_mol_of_atoms": 0.96, "density_g_per_cm3": 6.69, "volume_Å3_per_atom": 22.18, "magnetic_order": "none", "dimensions_of_bonding": 3, "is_polar": false, "nearest_neighbours_Å": {"Ag–Ag": 2.78, "Ca–Ag": 3.12}, "neighbours": {"Ca": "12 Ag (4 at 3.12, 4 at 3.41 and 4 at 3.52 Å) and 4 Ca at 3.96 Å", "Ag1": "6 Ag at 2.78 Å and 6 Ca at 3.52 Å [icosahedron]", "Ag2": "8 Ag (2 at 2.78, 4 at 2.87 and 2 at 3.19 Å) and 4 Ca (2 at 3.12 and 2 at 3.41 Å)"}, "lowest_mixture_of_other_formulas": [{"formula": "Ca2Ag7", "space_group": "Cmcm", "share_of_atoms": 0.545, "formation_energy_eV_per_atom": -0.218, "structure_is_from": "the Materials Project"}, {"formula": "CaAg2", "space_group": "Imma", "share_of_atoms": 0.455, "formation_energy_eV_per_atom": -0.28, "structure_is_from": "the Materials Project"}], "energy_above_that_mixture_meV_per_atom": 38}, "notes_on_the_results": {"notes": ["The relaxed crystal is itself among the listed phases, one from the Materials Project, and the Materials Project or the COD lists a sample in its space group.", "No lower state came from starting with parallel or opposed spins."]}, "run_times": {"relaxation_and_ground_state": ["The learned potential PET-MAD, first guess at the structure, which DFT may not use (22 atoms): 13 s on 4 vCPUs (AMD EPYC).", "r²SCAN single point, 6 runs (22 atoms): from 16 s (4×4×4 k-mesh, light settings) to 31 s (4×4×4 k-mesh, spin-polarised, light settings) on 4 vCPUs (AMD EPYC), summing to 2.3 min.", "r²SCAN single point, 5 runs (spin-polarised, light settings): from 15 s (22 atoms, 4×4×4 k-mesh) to 91 s (44 atoms, 32 k-points) on 16 vCPUs (AMD EPYC), summing to 3.3 min.", "r²SCAN relaxation (22 atoms, 32 k-points, 4 steps): 24 s on 4 vCPUs (AMD EPYC).", "r²SCAN relaxation (22 atoms, 5×5×5 k-mesh, 3 steps): 15 s on 16 vCPUs (AMD EPYC).", "r²SCAN single point with band energies (22 atoms, 5×5×5 k-mesh, bands at 29 k-points): 15 s on 16 vCPUs (AMD EPYC).", "Together these used 72 vCPU-minutes."]}}